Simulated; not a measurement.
{"series": "Core levels after a step on TiN(111), with a full layer of NH in the places of the next N: a precursor of Si binds at N–H and loses NMe₂ as HNMe₂", "what_changes": "the rest of the precursor", "about": "These values are gathered from the members' own records, and the series may have further members that aren't given here. A pair of members is compared in the methods that have both. The methods disagree on it if two put it in opposite orders, each by more than any stated margin, and it's otherwise too close to tell if one is within that margin. Signs are counted likewise. A percentage is null where the mean size is within the margin. Agreement between methods doesn't show that they're right.", "quantities": [{"quantity": "Si 2p3/2 binding energy from the Fermi level, in eV", "methods_and_checks": ["Plane-wave PAW DFT in VASP 6.6.1, as the difference of total energies with and without a core hole, corrected on a surface for the hole's periodic images. Each functional takes the same structure, which r²SCAN+rVV10 in our DFT code relaxed, mostly from a learned potential's proposal. Each element's binding energies are tied to one measured line, so the functionals' agreement on their size shows little, and it's their changes between members that test them. The runs have a frozen core, and on our test molecules r²SCAN's 2p shifts of Al, Si, P and S were on average 6 to 7% larger than all-electron PySCF's, by up to 0.6 eV, and some metals' were off by as large a share or more. A small shift whose initial- and final-state parts nearly cancel can be off by a larger one. A member with unlike atoms of an element gives the sort that its note names. Unless the quantity names an element, that atom can be of another element from one member to the next, as the one that binds comes first. Outside metals each face has its own zero, its vacuum level, so a change of binding energy between faces includes that of their potentials, and spectra wouldn't show it as it stands. Members can differ in their site and coverage, and their own records have the known errors."], "members": [{"member": "SiH(NMe₂)₃", "note": "2p3/2 of Si in C4H13N2Si, bonded to H and 2 N, and to N of the surface; its own record has a doubt; its sort is unchecked against measurements. With a hole in every cell the work function is under 2 eV, so the species probably draws too many electrons.", "r²SCAN": 101.54, "RPBE": 101.43, "PBEsol": 101.38}, {"member": "SiMe₃(NMe₂)", "note": "2p3/2 of Si in C3H9Si, bonded to 3 C, and to N of the surface; its own record has a doubt; its sort is unchecked against measurements. With a hole in every cell the work function is under 2 eV, so the species probably draws too many electrons.", "r²SCAN": 100.99, "RPBE": 100.88, "PBEsol": 100.88}], "agreement": {"margin": 0.1, "all methods": {"on_each_member's_sign": {"agree": 2, "disagree": 0}, "on_each_pair's_order": {"agree": 1, "disagree": 0}}, "RPBE against r²SCAN": {"on_each_member's_sign": {"agree": 2, "disagree": 0}, "on_each_pair's_order": {"agree": 1, "disagree": 0}, "mean_difference": -0.11, "mean_absolute_difference_as_percent_of_the_mean_size": 0.1, "mean_absolute_difference_in_changes_between_members_as_percent_of_their_mean_size": 0.0}, "PBEsol against r²SCAN": {"on_each_member's_sign": {"agree": 2, "disagree": 0}, "on_each_pair's_order": {"agree": 1, "disagree": 0}, "mean_difference": -0.135, "mean_absolute_difference_as_percent_of_the_mean_size": 0.1, "mean_absolute_difference_in_changes_between_members_as_percent_of_their_mean_size": 9.1}}}, {"quantity": "C 1s binding energy from the Fermi level, in eV", "methods_and_checks": ["Plane-wave PAW DFT in VASP 6.6.1, as the difference of total energies with and without a core hole, corrected on a surface for the hole's periodic images. Each functional takes the same structure, which r²SCAN+rVV10 in our DFT code relaxed, mostly from a learned potential's proposal. Each element's binding energies are tied to one measured line, so the functionals' agreement on their size shows little, and it's their changes between members that test them. The runs have a frozen core, and on our test molecules r²SCAN's 2p shifts of Al, Si, P and S were on average 6 to 7% larger than all-electron PySCF's, by up to 0.6 eV, and some metals' were off by as large a share or more. A small shift whose initial- and final-state parts nearly cancel can be off by a larger one. A member with unlike atoms of an element gives the sort that its note names. Unless the quantity names an element, that atom can be of another element from one member to the next, as the one that binds comes first. Outside metals each face has its own zero, its vacuum level, so a change of binding energy between faces includes that of their potentials, and spectra wouldn't show it as it stands. Members can differ in their site and coverage, and their own records have the known errors."], "members": [{"member": "SiH(NMe₂)₃", "note": "1s of C in C4H13N2Si, bonded to 3 H and N; its own record has a doubt; its sort is unchecked against measurements. With a hole in every cell the work function is under 2 eV, so the species probably draws too many electrons.", "r²SCAN": 287.01, "RPBE": 286.82, "PBEsol": 286.83}, {"member": "SiMe₃(NMe₂)", "note": "1s of C in C3H9Si, bonded to 3 H and Si; its own record has a doubt; its sort is unchecked against measurements. With a hole in every cell the work function is under 2 eV, so the species probably draws too many electrons.", "r²SCAN": 285.06, "RPBE": 284.95, "PBEsol": 284.98}], "agreement": {"margin": 0.1, "all methods": {"on_each_member's_sign": {"agree": 2, "disagree": 0}, "on_each_pair's_order": {"agree": 1, "disagree": 0}}, "RPBE against r²SCAN": {"on_each_member's_sign": {"agree": 2, "disagree": 0}, "on_each_pair's_order": {"agree": 1, "disagree": 0}, "mean_difference": -0.15, "mean_absolute_difference_as_percent_of_the_mean_size": 0.1, "mean_absolute_difference_in_changes_between_members_as_percent_of_their_mean_size": 4.1}, "PBEsol against r²SCAN": {"on_each_member's_sign": {"agree": 2, "disagree": 0}, "on_each_pair's_order": {"agree": 1, "disagree": 0}, "mean_difference": -0.13, "mean_absolute_difference_as_percent_of_the_mean_size": 0.0, "mean_absolute_difference_in_changes_between_members_as_percent_of_their_mean_size": 5.1}}}, {"quantity": "shift from the substrate's own line, of a surface atom that the species has changed, in eV", "methods_and_checks": ["Plane-wave PAW DFT in VASP 6.6.1, as the difference of total energies with and without a core hole, corrected on a surface for the hole's periodic images. Each functional takes the same structure, which r²SCAN+rVV10 in our DFT code relaxed, mostly from a learned potential's proposal. Each element's binding energies are tied to one measured line, so the functionals' agreement on their size shows little, and it's their changes between members that test them. The runs have a frozen core, and on our test molecules r²SCAN's 2p shifts of Al, Si, P and S were on average 6 to 7% larger than all-electron PySCF's, by up to 0.6 eV, and some metals' were off by as large a share or more. A small shift whose initial- and final-state parts nearly cancel can be off by a larger one. A member with unlike atoms of an element gives the sort that its note names. Unless the quantity names an element, that atom can be of another element from one member to the next, as the one that binds comes first. Outside metals each face has its own zero, its vacuum level, so a change of binding energy between faces includes that of their potentials, and spectra wouldn't show it as it stands. Members can differ in their site and coverage, and their own records have the known errors."], "members": [{"member": "SiH(NMe₂)₃", "note": "1s of surface N bonded to 3 Ti, and to Si of the species; its sort is unchecked against measurements", "r²SCAN": -0.78, "RPBE": -0.81, "PBEsol": -0.82}, {"member": "SiMe₃(NMe₂)", "note": "1s of surface N bonded to 3 Ti, and to Si of the species; its sort is unchecked against measurements", "r²SCAN": -0.82, "RPBE": -0.85, "PBEsol": -0.87}], "agreement": {"margin": 0.1, "all methods": {"on_each_member's_sign": {"agree": 2, "disagree": 0}, "on_each_pair's_order": {"agree": 0, "disagree": 0, "too_close_to_tell": 1}}, "RPBE against r²SCAN": {"on_each_member's_sign": {"agree": 2, "disagree": 0}, "on_each_pair's_order": {"agree": 0, "disagree": 0, "too_close_to_tell": 1}, "mean_difference": -0.03, "mean_absolute_difference_as_percent_of_the_mean_size": 3.8, "mean_absolute_difference_in_changes_between_members_as_percent_of_their_mean_size": null}, "PBEsol against r²SCAN": {"on_each_member's_sign": {"agree": 2, "disagree": 0}, "on_each_pair's_order": {"agree": 0, "disagree": 0, "too_close_to_tell": 1}, "mean_difference": -0.045, "mean_absolute_difference_as_percent_of_the_mean_size": 5.6, "mean_absolute_difference_in_changes_between_members_as_percent_of_their_mean_size": null}}}]}